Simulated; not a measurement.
{"formula": "C5H15Cl2NPW", "space_group": "P-1", "property": "spin–orbit splittings at the band edges", "method": {"name": "r²SCAN with spin–orbit coupling", "program": "dft", "known_error": "In our tests on 11 semiconductors with no atom heavier than tellurium, r²SCAN's split-off energies were typically 5% under the measured ones (in Carrier and Wei, arXiv:cond-mat/0403409), while its gaps are usually too narrow, and its spin splittings have had only one test against measurement (Sakano et al., arXiv:1205.3005)."}, "notes": ["The bands, and so the gap, were made self-consistent with spin–orbit coupling, with no atom moved.", "The crystal has an inversion, which with time reversal keeps every level twofold, so no band's spins are split.", "Coordinates of k are in the reciprocal axes of the conventional cell.", "The remaining notes are on the crystal's structure and ground state.", "In a crystal of molecules, the gap in r²SCAN+rVV10 was typically 35 to 45% narrower than by G₀W₀ in our tests."], "structure": {"cell": {"a": 7.284, "b": 8.831, "c": 9.176, "alpha": 105.78, "beta": 108.31, "gamma": 94.75}, "sites": [["N", "2i", 0.2021, 0.2995, 0.4907], ["H", "2i", 0.0634, 0.2843, -0.0104], ["H", "2i", 0.0804, 0.0597, 0.4373], ["H", "2i", 0.1022, 0.985, 0.8661], ["H", "2i", 0.1804, 0.4444, 0.174], ["H", "2i", 0.2038, 0.2462, 0.1701], ["H", "2i", 0.2444, 0.9512, 0.0478], ["H", "2i", 0.2523, 0.4856, 0.9], ["H", "2i", 0.2746, 0.089, 0.3663], ["H", "2i", 0.3312, 0.3719, 0.5136], ["H", "2i", 0.3016, 0.6586, 0.0717], ["H", "2i", 0.3223, 0.161, 0.7233], ["H", "2i", 0.343, 0.9453, 0.8916], ["H", "2i", 0.3809, -0.0105, 0.604], ["H", "2i", 0.4359, 0.6509, 0.9376], ["H", "2i", 0.5156, 0.1827, 0.6466], ["W", "2i", 0.0463, 0.6355, 0.5289], ["C", "2i", 0.1046, 0.3202, 0.1209], ["C", "2i", 0.2099, 0.9171, 0.9169], ["C", "2i", 0.2243, 0.1331, 0.4685], ["C", "2i", 0.2936, 0.6156, 0.9461], ["C", "2i", 0.37, 0.1153, 0.6206], ["P", "2i", 0.1121, 0.7028, 0.8249], ["Cl", "2i", 0.0823, 0.7186, 0.3093], ["Cl", "2i", 0.4043, 0.6751, 0.6309]], "relaxed_in": "r²SCAN+rVV10", "starting_structure": "a measured one from the Crystallography Open Database"}, "values": {"r²SCAN_gap_without_the_coupling_eV": 2.34, "r²SCAN_gap_with_the_coupling_eV": 2.29, "valence_top_at": "zone-boundary point k = (0, 0.5, −0.5)", "conduction_bottom_at": "Γ", "valence_spin_splitting_meV": 0, "valence_spin_splitting_coefficient_α_eV_Å": 0, "conduction_spin_splitting_meV": 0, "conduction_spin_splitting_coefficient_α_eV_Å": 0}, "ground_state": {"method": "r²SCAN+rVV10", "program": "dft", "energy_above_hull_meV_per_atom": 82, "magnetic_order": "none"}, "notes_on_the_results": {"notes": ["Without the coupling, neither edge is a threefold level that lies clear of the other bands, so no split-off energy is given."]}, "run_times": {"this_property": ["r²SCAN single point, 2 runs (50 atoms): 15 s (36 k-points) and 22 s (80 k-points) on 16 vCPUs (Intel Xeon).", "r²SCAN single point with band energies, 2 runs (50 atoms, 36 k-points): 24 s (bands at 29 k-points) and 42 s (bands at 92 k-points) on 16 vCPUs (Intel Xeon).", "r²SCAN+SOC single point with band energies (50 atoms, 36 k-points, with a search for the band edges over many further k-points): 50 s on 16 vCPUs (Intel Xeon).", "Together these used 41 vCPU-minutes."]}}